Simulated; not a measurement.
{"formula": "YSc2Sb", "space_group": "Cmcm", "property": "orbital make-up of the electronic states", "method": {"name": "r²SCAN+rVV10, with Löwdin's projections of the states", "program": "our DFT code", "known_error": "In our tests on 61 crystals, our DFT code and VASP agreed within 0.05 eV on a centre and 1 point on a share nine times in ten, but another choice of orbitals often changes a share by 10 to 60% of itself, and typically moves a centre by 0.1 eV, or by 0.3 for an early metal's d and 0.7 for a metal's p."}, "notes": ["Our DFT code projects the states on free atoms' orbitals, made orthogonal by Löwdin's method, and our own script averages over energy, so counts and shares are approximate.", "A shell's centre is the mean energy of the middle 80% of its filled states, over all its element's atoms, and its marks are the means around their 10% and 90% points. Its count includes its share of the bonds, so a formally empty shell has one too.", "Energies are from the Fermi level, and states are counted down to −17 eV. A shell may have gaps between its marks, so its centre is a mean and needn't be a level. Weight in a distant band can pull a mark far out, and the centre too.", "Densities of states are of both spins, and are converged to about 5%, except beside narrow peaks and in dips. Those at the Fermi level are averaged over about 0.1 eV, so beside a steep edge they take in its tail.", "The rest of the states lies in shells that aren't named, such as most elements' outer s, or in no orbital, as between the atoms. Most metals' empty p shells aren't projected on, so their neighbours' counts and shares take in part of that weight.", "The d shells of Y and Sc are wide enough to take in part of the neighbours' states, so their weight in the filled states and at the Fermi level can be too high.", "These states are calculated without spin–orbit coupling, which would split Sb 5p."], "caution": "The crystal's structure or ground state is in some doubt; see the notes after the results.", "structure": {"cell": {"a": 4.063, "b": 11.573, "c": 8.802}, "sites": [["Y", "4c", 0, 0.0543, 0.25], ["Sc", "8f", 0, 0.3639, 0.0487], ["Sb", "4c", 0, 0.7626, 0.25]], "relaxed_in": "r²SCAN+rVV10", "starting_structure": "a calculated one from the Alexandria database"}, "values": {"filled_shells": {"Y 4d": {"electrons_per_atom": 2.2, "centre_eV": -1.45, "lower_mark_eV": -4.8, "upper_mark_eV": -0.3}, "Sc 3d": {"electrons_per_atom": 1.8, "centre_eV": -1.33, "lower_mark_eV": -4.3, "upper_mark_eV": -0.2}, "Sb 5s": {"electrons_per_atom": 1.5, "centre_eV": -10.19, "lower_mark_eV": -10.6, "upper_mark_eV": -8.6}, "Sb 5p": {"electrons_per_atom": 4.0, "centre_eV": -3.48, "lower_mark_eV": -4.7, "upper_mark_eV": -1.8}}, "states_at_the_fermi_level_per_eV_per_atom": 0.85, "mean_states_per_eV_per_atom_in_ranges_from_the_fermi_level": {"−1.5 to 0 eV": 0.85, "−0.3 to 0 eV": 0.63, "0 to 0.3 eV": 1.05, "0 to 1.5 eV": 1.09}, "shares_at_the_fermi_level_percent": {"Sc 3d": 67, "Y 4d": 21, "Sb 5p": 2, "the rest": 10}, "states_at_the_fermi_level_per_eV_per_atom_of_its_element": {"Y 4d": 0.71, "Sc 3d": 1.14, "Sb 5s": 0.008, "Sb 5p": 0.079}}, "ground_state": {"method": "r²SCAN+rVV10", "program": "our DFT code", "energy_above_hull_meV_per_atom": 87, "magnetic_order": "antiferromagnetic", "kind_of_order_is_decided_in_this_method": false}, "notes_on_the_results": {"notes": ["Within 1.5 eV of the Fermi level the density of states, per eV and atom and averaged over about 0.1 eV, is highest (1.48) at +0.35 eV. Within 1.5 eV of the Fermi level it is lowest (0.53) at −0.25 eV.", "The remaining notes are on the crystal's structure and ground state.", "Another structure of this formula, one from Alexandria in space group Cmcm too but with its atoms arranged differently, lies 68 meV per atom below the crystal.", "The magnetic order is undecided, since the lowest states are too close to rank with confidence. DFT often gives a metal weak moments that the real one lacks, so this one's may not be real."]}, "run_times": {"this_property": ["Our DFT code, r²SCAN+rVV10 single point with density of states, 2 runs (16 atoms, 108 k-points, 768-point k-mesh for the density of states, spin-polarised): 2.0 to 3.2 min each on 16 vCPUs (Intel Xeon)."]}}